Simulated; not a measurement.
{"series": "on several surfaces: Pt(acac)₂ binds at X–H and loses acac as Hacac", "what_changes": "the surface", "about": "These values are gathered from the members' own records, and the series may have further members that aren't given here. A pair of members is compared in the methods that have both. The methods disagree on it if two put it in opposite orders, each by more than any stated margin, and it's otherwise too close to tell if one is within that margin. Signs are counted likewise. A percentage is null where the mean size is within the margin. Agreement between methods doesn't show that they're right.", "quantities": [{"quantity": "the barrier from the lowest earlier minimum on the surface to the saddle, in eV", "methods_and_checks": [{"for": ["Si(100)-(2×1), with one H on each dimer atom"], "about": "Plane-wave PAW DFT on slabs in VASP 6.6.1, with no zero-point terms. A learned potential proposed the structures, r²SCAN+rVV10 converged them, and any other method is a single point on those. This sort of step hasn't been checked against measurements. Where 17 of our saddles' energies from the gas were set against experiments, mostly for small molecules on silicon and metals, r²SCAN+rVV10 was off by 0.38 eV on average (70% of their mean size), and too low in 16. On the same structures the error was 0.30 eV (55%) in rev-vdW-DF2, 0.28 eV (51%) in RPBE. These checks, and any counts of repeated searches, are from calculations in our DFT code, another code. On our DFT code's structures for 81 cases, VASP's barriers and energies differed from that code's by a mean 0.016 eV in r²SCAN+rVV10 (1.4% of their mean size), by 0.009 eV or less in HSE06-D3(BJ) and RPBE (under 1%), and by 0.031 eV in rev-vdW-DF2 (3%). In the 38 quickest of 64 cases that were repeated whole, r²SCAN+rVV10's values differed by a median 0.013 eV (1%). But three of those searches ended with another path or site, and had values up to fourfold, or 1.5 eV, apart. RPBE has no dispersion term, so can put a state that dispersion binds, as it does a large adsorbed molecule, far too high. The methods' agreement is therefore also counted without it. A value “on a cluster” is a hybrid's on the slab, corrected to the named method on a cluster that is cut from it, and so isn't independent of that hybrid's."}, {"for": ["hydroxylated monoclinic HfO₂(-111), with 2.3 terminal OH and 2.3 bridging OH per nm²", "hydroxylated α-Al₂O₃(0001), with 15.3 bridging OH per nm²", "β-Si₃N₄(0001) with 6.0 NH₂ and 6.0 NH per nm²"], "about": "Plane-wave PAW DFT on slabs in VASP 6.6.1, with no zero-point terms. A learned potential proposed the structures, r²SCAN+rVV10 converged them, and any other method is a single point on those. This sort of step missed our check against measurements. Against 4 measured apparent activation energies, of silanes with silica's OH and of water with Al–CH₃, with zero-point terms added, r²SCAN+rVV10 was off by 0.27 eV on average (31% of their mean size), and too low in 2. On the same structures the error was 0.26 eV (30%) in HSE06-D3(BJ), 0.28 eV (33%) in rev-vdW-DF2, 0.48 eV (56%) in RPBE. Of 5 differences over 0.3 eV between those cases, r²SCAN+rVV10 had the right sign in 3, and was off by 0.45 eV (55%) on average. One reference was measured in supercritical CO₂, and one is our slope through two measured rates. No barrier of a metal precursor, or on a nitride, was checked. As a rough test of energies, one molecule's ligand exchanges in r²SCAN+rVV10 released this share of a whole cycle's measured heat, which includes the film's condensation: 72% for Al₂O₃. These checks, and any counts of repeated searches, are from calculations in our DFT code, another code. On our DFT code's structures for 81 cases, VASP's barriers and energies differed from that code's by a mean 0.016 eV in r²SCAN+rVV10 (1.4% of their mean size), by 0.009 eV or less in HSE06-D3(BJ) and RPBE (under 1%), and by 0.031 eV in rev-vdW-DF2 (3%). In the 38 quickest of 64 cases that were repeated whole, r²SCAN+rVV10's values differed by a median 0.013 eV (1%). But three of those searches ended with another path or site, and had values up to fourfold, or 1.5 eV, apart. RPBE has no dispersion term, so can put a state that dispersion binds, as it does a large adsorbed molecule, far too high. The methods' agreement is therefore also counted without it."}], "members": [{"member": "Si(100)-(2×1), with one H on each dimer atom", "note": "Its own record lists a doubt.", "r²SCAN+rVV10": 1.12, "HSE06-D3(BJ)": 1.23, "rev-vdW-DF2": 1.09, "RPBE": 1.29}, {"member": "hydroxylated monoclinic HfO₂(-111), with 2.3 terminal OH and 2.3 bridging OH per nm²", "note": "Its own record lists a doubt. It counts from the gas bound at another site. Its path starts with a bond already parted, so its barrier may be only a later part's. Its largest rise ends at a product far above its lowest.", "r²SCAN+rVV10": 0.57, "HSE06-D3(BJ)": 0.52, "rev-vdW-DF2": 0.58, "RPBE": 0.4}, {"member": "hydroxylated α-Al₂O₃(0001), with 15.3 bridging OH per nm²", "r²SCAN+rVV10": 2.19, "HSE06-D3(BJ)": 2.12, "rev-vdW-DF2": 2.09, "RPBE": 1.81}, {"member": "β-Si₃N₄(0001) with 6.0 NH₂ and 6.0 NH per nm²", "note": "No path was found."}], "agreement": {"margin": 0.03, "all methods but RPBE": {"on_each_member's_sign": {"agree": 3, "disagree": 0}, "on_each_pair's_order": {"agree": 3, "disagree": 0}}, "all methods": {"on_each_member's_sign": {"agree": 3, "disagree": 0}, "on_each_pair's_order": {"agree": 3, "disagree": 0}}, "HSE06-D3(BJ) against r²SCAN+rVV10": {"on_each_member's_sign": {"agree": 3, "disagree": 0}, "on_each_pair's_order": {"agree": 3, "disagree": 0}, "mean_difference": -0.00333, "mean_absolute_difference_as_percent_of_the_mean_size": 5.9, "mean_absolute_difference_in_changes_between_members_as_percent_of_their_mean_size": 11.1}, "rev-vdW-DF2 against r²SCAN+rVV10": {"on_each_member's_sign": {"agree": 3, "disagree": 0}, "on_each_pair's_order": {"agree": 3, "disagree": 0}, "mean_difference": -0.04, "mean_absolute_difference_as_percent_of_the_mean_size": 3.6, "mean_absolute_difference_in_changes_between_members_as_percent_of_their_mean_size": 6.8}, "RPBE against r²SCAN+rVV10": {"on_each_member's_sign": {"agree": 3, "disagree": 0}, "on_each_pair's_order": {"agree": 3, "disagree": 0}, "mean_difference": -0.127, "mean_absolute_difference_as_percent_of_the_mean_size": 18.6, "mean_absolute_difference_in_changes_between_members_as_percent_of_their_mean_size": 34.0}}}, {"quantity": "the largest rise on the whole way from the reactants to the products, any desorption included, in eV", "methods_and_checks": [{"for": ["Si(100)-(2×1), with one H on each dimer atom"], "about": "Plane-wave PAW DFT on slabs in VASP 6.6.1, with no zero-point terms. A learned potential proposed the structures, r²SCAN+rVV10 converged them, and any other method is a single point on those. This sort of step hasn't been checked against measurements. Where 17 of our saddles' energies from the gas were set against experiments, mostly for small molecules on silicon and metals, r²SCAN+rVV10 was off by 0.38 eV on average (70% of their mean size), and too low in 16. On the same structures the error was 0.30 eV (55%) in rev-vdW-DF2, 0.28 eV (51%) in RPBE. These checks, and any counts of repeated searches, are from calculations in our DFT code, another code. On our DFT code's structures for 81 cases, VASP's barriers and energies differed from that code's by a mean 0.016 eV in r²SCAN+rVV10 (1.4% of their mean size), by 0.009 eV or less in HSE06-D3(BJ) and RPBE (under 1%), and by 0.031 eV in rev-vdW-DF2 (3%). In the 38 quickest of 64 cases that were repeated whole, r²SCAN+rVV10's values differed by a median 0.013 eV (1%). But three of those searches ended with another path or site, and had values up to fourfold, or 1.5 eV, apart. RPBE has no dispersion term, so can put a state that dispersion binds, as it does a large adsorbed molecule, far too high. The methods' agreement is therefore also counted without it. A value “on a cluster” is a hybrid's on the slab, corrected to the named method on a cluster that is cut from it, and so isn't independent of that hybrid's."}, {"for": ["hydroxylated monoclinic HfO₂(-111), with 2.3 terminal OH and 2.3 bridging OH per nm²", "hydroxylated α-Al₂O₃(0001), with 15.3 bridging OH per nm²", "β-Si₃N₄(0001) with 6.0 NH₂ and 6.0 NH per nm²"], "about": "Plane-wave PAW DFT on slabs in VASP 6.6.1, with no zero-point terms. A learned potential proposed the structures, r²SCAN+rVV10 converged them, and any other method is a single point on those. This sort of step missed our check against measurements. Against 4 measured apparent activation energies, of silanes with silica's OH and of water with Al–CH₃, with zero-point terms added, r²SCAN+rVV10 was off by 0.27 eV on average (31% of their mean size), and too low in 2. On the same structures the error was 0.26 eV (30%) in HSE06-D3(BJ), 0.28 eV (33%) in rev-vdW-DF2, 0.48 eV (56%) in RPBE. Of 5 differences over 0.3 eV between those cases, r²SCAN+rVV10 had the right sign in 3, and was off by 0.45 eV (55%) on average. One reference was measured in supercritical CO₂, and one is our slope through two measured rates. No barrier of a metal precursor, or on a nitride, was checked. As a rough test of energies, one molecule's ligand exchanges in r²SCAN+rVV10 released this share of a whole cycle's measured heat, which includes the film's condensation: 72% for Al₂O₃. These checks, and any counts of repeated searches, are from calculations in our DFT code, another code. On our DFT code's structures for 81 cases, VASP's barriers and energies differed from that code's by a mean 0.016 eV in r²SCAN+rVV10 (1.4% of their mean size), by 0.009 eV or less in HSE06-D3(BJ) and RPBE (under 1%), and by 0.031 eV in rev-vdW-DF2 (3%). In the 38 quickest of 64 cases that were repeated whole, r²SCAN+rVV10's values differed by a median 0.013 eV (1%). But three of those searches ended with another path or site, and had values up to fourfold, or 1.5 eV, apart. RPBE has no dispersion term, so can put a state that dispersion binds, as it does a large adsorbed molecule, far too high. The methods' agreement is therefore also counted without it."}], "members": [{"member": "Si(100)-(2×1), with one H on each dimer atom", "note": "Its own record lists a doubt.", "r²SCAN+rVV10": 1.12, "HSE06-D3(BJ)": 1.23, "rev-vdW-DF2": 1.09, "RPBE": 1.75}, {"member": "hydroxylated monoclinic HfO₂(-111), with 2.3 terminal OH and 2.3 bridging OH per nm²", "note": "Its own record lists a doubt. It counts from the gas bound at another site. Its path starts with a bond already parted, so its barrier may be only a later part's. Its largest rise ends at a product far above its lowest.", "r²SCAN+rVV10": 1.84, "HSE06-D3(BJ)": 1.85, "rev-vdW-DF2": 1.66, "RPBE": 1.29}, {"member": "hydroxylated α-Al₂O₃(0001), with 15.3 bridging OH per nm²", "r²SCAN+rVV10": 2.19, "HSE06-D3(BJ)": 2.12, "rev-vdW-DF2": 2.09, "RPBE": 2.56}, {"member": "β-Si₃N₄(0001) with 6.0 NH₂ and 6.0 NH per nm²", "note": "No path was found."}], "agreement": {"margin": 0.03, "all methods but RPBE": {"on_each_member's_sign": {"agree": 3, "disagree": 0}, "on_each_pair's_order": {"agree": 3, "disagree": 0}}, "all methods": {"on_each_member's_sign": {"agree": 3, "disagree": 0}, "on_each_pair's_order": {"agree": 2, "disagree": 1}}, "HSE06-D3(BJ) against r²SCAN+rVV10": {"on_each_member's_sign": {"agree": 3, "disagree": 0}, "on_each_pair's_order": {"agree": 3, "disagree": 0}, "mean_difference": 0.0167, "mean_absolute_difference_as_percent_of_the_mean_size": 3.7, "mean_absolute_difference_in_changes_between_members_as_percent_of_their_mean_size": 16.8}, "rev-vdW-DF2 against r²SCAN+rVV10": {"on_each_member's_sign": {"agree": 3, "disagree": 0}, "on_each_pair's_order": {"agree": 3, "disagree": 0}, "mean_difference": -0.103, "mean_absolute_difference_as_percent_of_the_mean_size": 6.0, "mean_absolute_difference_in_changes_between_members_as_percent_of_their_mean_size": 14.0}, "RPBE against r²SCAN+rVV10": {"on_each_member's_sign": {"agree": 3, "disagree": 0}, "on_each_pair's_order": {"agree": 2, "disagree": 1}, "mean_difference": 0.15, "mean_absolute_difference_as_percent_of_the_mean_size": 30.1, "mean_absolute_difference_in_changes_between_members_as_percent_of_their_mean_size": 110.3}}}, {"quantity": "the saddle's energy from the gas, in eV", "methods_and_checks": [{"for": ["Si(100)-(2×1), with one H on each dimer atom"], "about": "Plane-wave PAW DFT on slabs in VASP 6.6.1, with no zero-point terms. A learned potential proposed the structures, r²SCAN+rVV10 converged them, and any other method is a single point on those. This sort of step hasn't been checked against measurements. Where 17 of our saddles' energies from the gas were set against experiments, mostly for small molecules on silicon and metals, r²SCAN+rVV10 was off by 0.38 eV on average (70% of their mean size), and too low in 16. On the same structures the error was 0.30 eV (55%) in rev-vdW-DF2, 0.28 eV (51%) in RPBE. These checks, and any counts of repeated searches, are from calculations in our DFT code, another code. On our DFT code's structures for 81 cases, VASP's barriers and energies differed from that code's by a mean 0.016 eV in r²SCAN+rVV10 (1.4% of their mean size), by 0.009 eV or less in HSE06-D3(BJ) and RPBE (under 1%), and by 0.031 eV in rev-vdW-DF2 (3%). In the 38 quickest of 64 cases that were repeated whole, r²SCAN+rVV10's values differed by a median 0.013 eV (1%). But three of those searches ended with another path or site, and had values up to fourfold, or 1.5 eV, apart. RPBE has no dispersion term, so can put a state that dispersion binds, as it does a large adsorbed molecule, far too high. The methods' agreement is therefore also counted without it. A value “on a cluster” is a hybrid's on the slab, corrected to the named method on a cluster that is cut from it, and so isn't independent of that hybrid's."}, {"for": ["hydroxylated monoclinic HfO₂(-111), with 2.3 terminal OH and 2.3 bridging OH per nm²", "hydroxylated α-Al₂O₃(0001), with 15.3 bridging OH per nm²", "β-Si₃N₄(0001) with 6.0 NH₂ and 6.0 NH per nm²"], "about": "Plane-wave PAW DFT on slabs in VASP 6.6.1, with no zero-point terms. A learned potential proposed the structures, r²SCAN+rVV10 converged them, and any other method is a single point on those. This sort of step missed our check against measurements. Against 4 measured apparent activation energies, of silanes with silica's OH and of water with Al–CH₃, with zero-point terms added, r²SCAN+rVV10 was off by 0.27 eV on average (31% of their mean size), and too low in 2. On the same structures the error was 0.26 eV (30%) in HSE06-D3(BJ), 0.28 eV (33%) in rev-vdW-DF2, 0.48 eV (56%) in RPBE. Of 5 differences over 0.3 eV between those cases, r²SCAN+rVV10 had the right sign in 3, and was off by 0.45 eV (55%) on average. One reference was measured in supercritical CO₂, and one is our slope through two measured rates. No barrier of a metal precursor, or on a nitride, was checked. As a rough test of energies, one molecule's ligand exchanges in r²SCAN+rVV10 released this share of a whole cycle's measured heat, which includes the film's condensation: 72% for Al₂O₃. These checks, and any counts of repeated searches, are from calculations in our DFT code, another code. On our DFT code's structures for 81 cases, VASP's barriers and energies differed from that code's by a mean 0.016 eV in r²SCAN+rVV10 (1.4% of their mean size), by 0.009 eV or less in HSE06-D3(BJ) and RPBE (under 1%), and by 0.031 eV in rev-vdW-DF2 (3%). In the 38 quickest of 64 cases that were repeated whole, r²SCAN+rVV10's values differed by a median 0.013 eV (1%). But three of those searches ended with another path or site, and had values up to fourfold, or 1.5 eV, apart. RPBE has no dispersion term, so can put a state that dispersion binds, as it does a large adsorbed molecule, far too high. The methods' agreement is therefore also counted without it."}], "members": [{"member": "Si(100)-(2×1), with one H on each dimer atom", "note": "Its own record lists a doubt.", "r²SCAN+rVV10": 0.36, "HSE06-D3(BJ)": 0.26, "rev-vdW-DF2": 0.3, "RPBE": 1.75}, {"member": "hydroxylated monoclinic HfO₂(-111), with 2.3 terminal OH and 2.3 bridging OH per nm²", "note": "Its own record lists a doubt. Its path starts with a bond already parted, so its barrier may be only a later part's. Its largest rise ends at a product far above its lowest.", "r²SCAN+rVV10": -1.18, "HSE06-D3(BJ)": -1.4, "rev-vdW-DF2": -0.84, "RPBE": 1.29}, {"member": "hydroxylated α-Al₂O₃(0001), with 15.3 bridging OH per nm²", "r²SCAN+rVV10": 0.61, "HSE06-D3(BJ)": 0.42, "rev-vdW-DF2": 0.72, "RPBE": 2.56}, {"member": "β-Si₃N₄(0001) with 6.0 NH₂ and 6.0 NH per nm²", "note": "No path was found."}], "agreement": {"margin": 0.03, "all methods but RPBE": {"on_each_member's_sign": {"agree": 3, "disagree": 0}, "on_each_pair's_order": {"agree": 3, "disagree": 0}}, "all methods": {"on_each_member's_sign": {"agree": 2, "disagree": 1}, "on_each_pair's_order": {"agree": 3, "disagree": 0}}, "HSE06-D3(BJ) against r²SCAN+rVV10": {"on_each_member's_sign": {"agree": 3, "disagree": 0}, "on_each_pair's_order": {"agree": 3, "disagree": 0}, "mean_difference": -0.17, "mean_absolute_difference_as_percent_of_the_mean_size": 23.7, "mean_absolute_difference_in_changes_between_members_as_percent_of_their_mean_size": 6.7}, "rev-vdW-DF2 against r²SCAN+rVV10": {"on_each_member's_sign": {"agree": 3, "disagree": 0}, "on_each_pair's_order": {"agree": 3, "disagree": 0}, "mean_difference": 0.13, "mean_absolute_difference_as_percent_of_the_mean_size": 23.7, "mean_absolute_difference_in_changes_between_members_as_percent_of_their_mean_size": 22.3}, "RPBE against r²SCAN+rVV10": {"on_each_member's_sign": {"agree": 2, "disagree": 1}, "on_each_pair's_order": {"agree": 3, "disagree": 0}, "mean_difference": 1.94, "mean_absolute_difference_as_percent_of_the_mean_size": 270.2, "mean_absolute_difference_in_changes_between_members_as_percent_of_their_mean_size": 60.3}}}, {"quantity": "the adsorption energy, in eV", "methods_and_checks": [{"for": ["Si(100)-(2×1), with one H on each dimer atom"], "about": "Plane-wave PAW DFT on slabs in VASP 6.6.1, with no zero-point terms. A learned potential proposed the structures, r²SCAN+rVV10 converged them, and any other method is a single point on those. This sort of step hasn't been checked against measurements. Where 17 of our saddles' energies from the gas were set against experiments, mostly for small molecules on silicon and metals, r²SCAN+rVV10 was off by 0.38 eV on average (70% of their mean size), and too low in 16. On the same structures the error was 0.30 eV (55%) in rev-vdW-DF2, 0.28 eV (51%) in RPBE. These checks, and any counts of repeated searches, are from calculations in our DFT code, another code. On our DFT code's structures for 81 cases, VASP's barriers and energies differed from that code's by a mean 0.016 eV in r²SCAN+rVV10 (1.4% of their mean size), by 0.009 eV or less in HSE06-D3(BJ) and RPBE (under 1%), and by 0.031 eV in rev-vdW-DF2 (3%). In the 38 quickest of 64 cases that were repeated whole, r²SCAN+rVV10's values differed by a median 0.013 eV (1%). But three of those searches ended with another path or site, and had values up to fourfold, or 1.5 eV, apart. RPBE has no dispersion term, so can put a state that dispersion binds, as it does a large adsorbed molecule, far too high. The methods' agreement is therefore also counted without it. A value “on a cluster” is a hybrid's on the slab, corrected to the named method on a cluster that is cut from it, and so isn't independent of that hybrid's."}, {"for": ["hydroxylated monoclinic HfO₂(-111), with 2.3 terminal OH and 2.3 bridging OH per nm²", "hydroxylated α-Al₂O₃(0001), with 15.3 bridging OH per nm²", "β-Si₃N₄(0001) with 6.0 NH₂ and 6.0 NH per nm²"], "about": "Plane-wave PAW DFT on slabs in VASP 6.6.1, with no zero-point terms. A learned potential proposed the structures, r²SCAN+rVV10 converged them, and any other method is a single point on those. This sort of step missed our check against measurements. Against 4 measured apparent activation energies, of silanes with silica's OH and of water with Al–CH₃, with zero-point terms added, r²SCAN+rVV10 was off by 0.27 eV on average (31% of their mean size), and too low in 2. On the same structures the error was 0.26 eV (30%) in HSE06-D3(BJ), 0.28 eV (33%) in rev-vdW-DF2, 0.48 eV (56%) in RPBE. Of 5 differences over 0.3 eV between those cases, r²SCAN+rVV10 had the right sign in 3, and was off by 0.45 eV (55%) on average. One reference was measured in supercritical CO₂, and one is our slope through two measured rates. No barrier of a metal precursor, or on a nitride, was checked. As a rough test of energies, one molecule's ligand exchanges in r²SCAN+rVV10 released this share of a whole cycle's measured heat, which includes the film's condensation: 72% for Al₂O₃. These checks, and any counts of repeated searches, are from calculations in our DFT code, another code. On our DFT code's structures for 81 cases, VASP's barriers and energies differed from that code's by a mean 0.016 eV in r²SCAN+rVV10 (1.4% of their mean size), by 0.009 eV or less in HSE06-D3(BJ) and RPBE (under 1%), and by 0.031 eV in rev-vdW-DF2 (3%). In the 38 quickest of 64 cases that were repeated whole, r²SCAN+rVV10's values differed by a median 0.013 eV (1%). But three of those searches ended with another path or site, and had values up to fourfold, or 1.5 eV, apart. RPBE has no dispersion term, so can put a state that dispersion binds, as it does a large adsorbed molecule, far too high. The methods' agreement is therefore also counted without it."}], "members": [{"member": "Si(100)-(2×1), with one H on each dimer atom", "note": "Its own record lists a doubt.", "r²SCAN+rVV10": -0.76, "HSE06-D3(BJ)": -0.96, "rev-vdW-DF2": -0.78, "RPBE": 0.46}, {"member": "hydroxylated monoclinic HfO₂(-111), with 2.3 terminal OH and 2.3 bridging OH per nm²", "note": "Its own record lists a doubt. Its path starts with a bond already parted, so its barrier may be only a later part's. Its largest rise ends at a product far above its lowest.", "r²SCAN+rVV10": -1.76, "HSE06-D3(BJ)": -1.91, "rev-vdW-DF2": -1.42, "RPBE": 0.89}, {"member": "hydroxylated α-Al₂O₃(0001), with 15.3 bridging OH per nm²", "r²SCAN+rVV10": -1.58, "HSE06-D3(BJ)": -1.7, "rev-vdW-DF2": -1.37, "RPBE": 0.76}, {"member": "β-Si₃N₄(0001) with 6.0 NH₂ and 6.0 NH per nm²", "note": "Its own record lists a doubt.", "r²SCAN+rVV10": -1.09, "HSE06-D3(BJ)": -1.17, "rev-vdW-DF2": -0.96, "RPBE": 0.44}], "agreement": {"margin": 0.03, "all methods but RPBE": {"on_each_member's_sign": {"agree": 4, "disagree": 0}, "on_each_pair's_order": {"agree": 6, "disagree": 0}}, "all methods": {"on_each_member's_sign": {"agree": 0, "disagree": 4}, "on_each_pair's_order": {"agree": 0, "disagree": 5, "too_close_to_tell": 1}}, "HSE06-D3(BJ) against r²SCAN+rVV10": {"on_each_member's_sign": {"agree": 4, "disagree": 0}, "on_each_pair's_order": {"agree": 6, "disagree": 0}, "mean_difference": -0.137, "mean_absolute_difference_as_percent_of_the_mean_size": 10.6, "mean_absolute_difference_in_changes_between_members_as_percent_of_their_mean_size": 11.2}, "rev-vdW-DF2 against r²SCAN+rVV10": {"on_each_member's_sign": {"agree": 4, "disagree": 0}, "on_each_pair's_order": {"agree": 6, "disagree": 0}, "mean_difference": 0.165, "mean_absolute_difference_as_percent_of_the_mean_size": 13.5, "mean_absolute_difference_in_changes_between_members_as_percent_of_their_mean_size": 33.2}, "RPBE against r²SCAN+rVV10": {"on_each_member's_sign": {"agree": 0, "disagree": 4}, "on_each_pair's_order": {"agree": 0, "disagree": 5, "too_close_to_tell": 1}, "mean_difference": 1.94, "mean_absolute_difference_as_percent_of_the_mean_size": 149.1, "mean_absolute_difference_in_changes_between_members_as_percent_of_their_mean_size": 146.1}}}, {"quantity": "the reaction energy, in eV", "methods_and_checks": [{"for": ["Si(100)-(2×1), with one H on each dimer atom"], "about": "Plane-wave PAW DFT on slabs in VASP 6.6.1, with no zero-point terms. A learned potential proposed the structures, r²SCAN+rVV10 converged them, and any other method is a single point on those. This sort of step hasn't been checked against measurements. Where 17 of our saddles' energies from the gas were set against experiments, mostly for small molecules on silicon and metals, r²SCAN+rVV10 was off by 0.38 eV on average (70% of their mean size), and too low in 16. On the same structures the error was 0.30 eV (55%) in rev-vdW-DF2, 0.28 eV (51%) in RPBE. These checks, and any counts of repeated searches, are from calculations in our DFT code, another code. On our DFT code's structures for 81 cases, VASP's barriers and energies differed from that code's by a mean 0.016 eV in r²SCAN+rVV10 (1.4% of their mean size), by 0.009 eV or less in HSE06-D3(BJ) and RPBE (under 1%), and by 0.031 eV in rev-vdW-DF2 (3%). In the 38 quickest of 64 cases that were repeated whole, r²SCAN+rVV10's values differed by a median 0.013 eV (1%). But three of those searches ended with another path or site, and had values up to fourfold, or 1.5 eV, apart. RPBE has no dispersion term, so can put a state that dispersion binds, as it does a large adsorbed molecule, far too high. The methods' agreement is therefore also counted without it. A value “on a cluster” is a hybrid's on the slab, corrected to the named method on a cluster that is cut from it, and so isn't independent of that hybrid's."}, {"for": ["hydroxylated monoclinic HfO₂(-111), with 2.3 terminal OH and 2.3 bridging OH per nm²", "hydroxylated α-Al₂O₃(0001), with 15.3 bridging OH per nm²", "β-Si₃N₄(0001) with 6.0 NH₂ and 6.0 NH per nm²"], "about": "Plane-wave PAW DFT on slabs in VASP 6.6.1, with no zero-point terms. A learned potential proposed the structures, r²SCAN+rVV10 converged them, and any other method is a single point on those. This sort of step missed our check against measurements. Against 4 measured apparent activation energies, of silanes with silica's OH and of water with Al–CH₃, with zero-point terms added, r²SCAN+rVV10 was off by 0.27 eV on average (31% of their mean size), and too low in 2. On the same structures the error was 0.26 eV (30%) in HSE06-D3(BJ), 0.28 eV (33%) in rev-vdW-DF2, 0.48 eV (56%) in RPBE. Of 5 differences over 0.3 eV between those cases, r²SCAN+rVV10 had the right sign in 3, and was off by 0.45 eV (55%) on average. One reference was measured in supercritical CO₂, and one is our slope through two measured rates. No barrier of a metal precursor, or on a nitride, was checked. As a rough test of energies, one molecule's ligand exchanges in r²SCAN+rVV10 released this share of a whole cycle's measured heat, which includes the film's condensation: 72% for Al₂O₃. These checks, and any counts of repeated searches, are from calculations in our DFT code, another code. On our DFT code's structures for 81 cases, VASP's barriers and energies differed from that code's by a mean 0.016 eV in r²SCAN+rVV10 (1.4% of their mean size), by 0.009 eV or less in HSE06-D3(BJ) and RPBE (under 1%), and by 0.031 eV in rev-vdW-DF2 (3%). In the 38 quickest of 64 cases that were repeated whole, r²SCAN+rVV10's values differed by a median 0.013 eV (1%). But three of those searches ended with another path or site, and had values up to fourfold, or 1.5 eV, apart. RPBE has no dispersion term, so can put a state that dispersion binds, as it does a large adsorbed molecule, far too high. The methods' agreement is therefore also counted without it."}], "members": [{"member": "Si(100)-(2×1), with one H on each dimer atom", "note": "Its own record lists a doubt.", "r²SCAN+rVV10": -0.94, "HSE06-D3(BJ)": -1.18, "rev-vdW-DF2": -0.98, "RPBE": -0.77}, {"member": "hydroxylated monoclinic HfO₂(-111), with 2.3 terminal OH and 2.3 bridging OH per nm²", "note": "Its own record lists a doubt. Its path starts with a bond already parted, so its barrier may be only a later part's. Its largest rise ends at a product far above its lowest.", "r²SCAN+rVV10": -0.47, "HSE06-D3(BJ)": -0.57, "rev-vdW-DF2": -0.3, "RPBE": 0.8}, {"member": "hydroxylated α-Al₂O₃(0001), with 15.3 bridging OH per nm²", "r²SCAN+rVV10": 0.38, "HSE06-D3(BJ)": 0.17, "rev-vdW-DF2": 0.37, "RPBE": 0.86}, {"member": "β-Si₃N₄(0001) with 6.0 NH₂ and 6.0 NH per nm²", "note": "Its own record lists a doubt.", "r²SCAN+rVV10": -0.15, "HSE06-D3(BJ)": -0.51, "rev-vdW-DF2": -0.2, "RPBE": 0.57}], "agreement": {"margin": 0.03, "all methods but RPBE": {"on_each_member's_sign": {"agree": 4, "disagree": 0}, "on_each_pair's_order": {"agree": 6, "disagree": 0}}, "all methods": {"on_each_member's_sign": {"agree": 2, "disagree": 2}, "on_each_pair's_order": {"agree": 5, "disagree": 1}}, "HSE06-D3(BJ) against r²SCAN+rVV10": {"on_each_member's_sign": {"agree": 4, "disagree": 0}, "on_each_pair's_order": {"agree": 6, "disagree": 0}, "mean_difference": -0.227, "mean_absolute_difference_as_percent_of_the_mean_size": 46.9, "mean_absolute_difference_in_changes_between_members_as_percent_of_their_mean_size": 18.9}, "rev-vdW-DF2 against r²SCAN+rVV10": {"on_each_member's_sign": {"agree": 4, "disagree": 0}, "on_each_pair's_order": {"agree": 6, "disagree": 0}, "mean_difference": 0.0175, "mean_absolute_difference_as_percent_of_the_mean_size": 13.9, "mean_absolute_difference_in_changes_between_members_as_percent_of_their_mean_size": 16.1}, "RPBE against r²SCAN+rVV10": {"on_each_member's_sign": {"agree": 2, "disagree": 2}, "on_each_pair's_order": {"agree": 5, "disagree": 1}, "mean_difference": 0.66, "mean_absolute_difference_as_percent_of_the_mean_size": 136.1, "mean_absolute_difference_in_changes_between_members_as_percent_of_their_mean_size": 82.7}}}]}